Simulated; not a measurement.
{"property": "formation energy and charge levels of a defect in a 2D semiconductor or insulator", "host": "monolayer WSe₂ (2H)", "formula": "WSe2", "defect": "vanadium (V) on a site of W beside a vacancy on a site of Se", "symbol": "V_W–v_Se", "series": ["Atoms on a site of W, beside a vacancy on a site of Se, in monolayer WSe₂, with what is put in changing", "Monolayers with V on the site of a cation beside a vacancy on the site of an anion, with the host changing"], "method": "Plane-wave PAW DFT in our DFT code, on a free-standing monolayer that repeats only in its plane, with no symmetry and no vibrations. r²SCAN+rVV10 made 73 rough relaxations in a cell of 48 sites at one k-point, from different sites, remade bonds, random moves and net spins, and from the lowest neutral shapes among 120 relaxations in the learned potential PET-MAD and in another. r²SCAN+rVV10 relaxed the lowest few at each charge in the main cell of 108 sites at Γ, and HSE06, which has no dispersion here, relaxed the lowest few of those, and each charge's shape at the next. r²SCAN+rVV10 also tried HSE06's lowest. rev-vdW-DF2 relaxed only r²SCAN+rVV10's lowest, or failing that HSE06's. Each of these three functionals has its own lattice, which is held. Forces were brought under 0.025 eV/Å. The charges from −2 to +2 were tried. The screened hybrid is a single point on HSE06's structure. It is r²SCAN with a share of exact exchange that follows the sheet's calculated screening, from 6% at short range to 100% at long range. Spin–orbit coupling is only in the values that name it, which are single points with any moment along the normal. Each listed charge's lowest state in the main cell was tested by our DFT code's search for lower electronic states. A charged cell is corrected to a lone defect by our own form of the dielectric-slab correction (after Komsa and others, Phys. Rev. X 4, 031044), with r²SCAN+rVV10's static polarisabilities and the far atoms' potentials.", "lab_check_and_known_error": "This kind missed its lab check for levels, sites and ionisation energies, and passed it for the type of doping. The levels were measured by tunnelling in Mo and W dichalcogenides on substrates, while these sheets are free, and are themselves uncertain by 0.1 to 0.35 eV. With spin–orbit shifts added, HSE06's one-electron levels missed 21 measured depths by 0.30 eV on average (14% of the gap, against a mark of 10%), mostly by being shallower, and ordered 87% of clearly different pairs rightly. Its charge transition levels missed 12 by 0.29 eV (15%), the screened hybrid's by 0.27 (14%), and both ordered only 55% rightly. HSE06 had the measured type of doping in 24 of 26 cases, and the site, shape or spin in 10 of 14, some of them measured on thicker crystals, and two hosts' ionisation energies missed by 3% on average. Before doubtful measurements were set aside those were 25 of 29, 10 of 15 and, for three hosts, 6%. No formation energy was checked against a measurement. In r²SCAN+rVV10, and mostly in Mo and W dichalcogenides, a cell about twice as large moved formation energies and levels by 0.02 eV on average (under 1% of the mean energy or gap), though a shallow carrier's can move by 0.2. In that functional VASP repeated 49 formation energies to 0.02 eV on average (0.7% of their mean size), and 99 levels to under 0.01 eV (0.3% of the gap). In 59 cases from across this kind, a search with three times the starts found an HSE06 state that was over 0.1 eV lower (4% of a typical gap) at 10 of 195 charges, by up to 0.85 eV, though at none in a Mo or W dichalcogenide.", "definitions": "A defect counts as named while its guests stay near their sites and no other atom leaves its own by most of a bond. Other defects of the same atoms, such as swaps, weren't searched in full. Charge transition levels are thermodynamic, between the lowest shapes and spins found at each charge, and include the weakly screened energy of charging a sheet in vacuum. Of the band gaps, only the screened hybrid's and G₀W₀'s have that energy too, so a level just beyond another method's edge (a negative depth) can be inside a free sheet's gap. The screened hybrid's depths can be a few tenths of an eV too large, as its gap is mostly wider than G₀W₀'s and lacks spin–orbit coupling. A substrate or a dielectric would narrow the gap, and make donors and acceptors shallower. A carrier spreads over the cell if its mean weight on the outer half of the atoms is over 60% of that on all. A charge that is only such a carrier isn't counted, and a method that doesn't hold a charge has no value for its levels. A defect that is positive at mid-gap acts as a donor, and one that is negative as an acceptor, while a neutral one may still be a deep trap. There two charges are given where a level lies within 0.1 eV, and a neutral defect's spread carrier counts as given up. The screening length is 2π times the in-plane polarisability. One-electron levels are Kohn–Sham eigenvalues above that method's valence band, aligned by the far atoms with no charge correction. They're among the ten bands on either side of the last filled one, less those that spread over the cell. Without spin or spin–orbit coupling each holds two electrons. HSE06's solid reservoirs have r²SCAN+rVV10's cells, which are scaled to its own minimum unless they hold layers, chains or molecules. In a limit that is rich in one of the host's elements, the monolayer sets the other's, and no further compound is considered. A method in which the monolayer is unstable against its elements has no such limits. Heights count from the bent sheet, and nearest atoms are in Å from the defect's middle, with z along the normal. Moments are Hirshfeld's. A small v is a vacancy.", "notes": ["HSE06 suits metals poorly, so its formation energies that rest on metallic vanadium are less sure, though the levels don't rest on that. In HSE06, r²SCAN+rVV10 and rev-vdW-DF2 that metal has a cohesion of about 3.5, 4.9 and 5.6 eV an atom.", "At the charge +2, HSE06 didn't hold a further hole at the defect.", "In the screened hybrid the charge +1 is stable over less than 0.15 eV, which is within the method's error.", "In the screened hybrid the charge -2 is stable over less than 0.15 eV, which is within the method's error."], "host_values": {"lattice_constants_Å": {"HSE06": [3.287], "r²SCAN+rVV10": [3.299], "rev-vdW-DF2": [3.304]}, "bonds_in_HSE06_Å": {"W–Se": [2.52]}, "band_gap_eV": {"HSE06": 2.08, "screened hybrid": 2.58, "r²SCAN+rVV10": 1.7, "rev-vdW-DF2": 1.6, "r²SCAN+rVV10 with spin–orbit coupling": 1.41, "G₀W₀ from r²SCAN, on HSE06's structure": 2.35}, "valence_band_from_the_vacuum_eV": {"HSE06": -5.47, "screened hybrid": -5.77, "r²SCAN+rVV10": -5.34, "rev-vdW-DF2": -5.31, "r²SCAN+rVV10 with spin–orbit coupling": -5.09}, "static_screening_length_in_r²SCAN+rVV10_Å": 44.1, "formation_energy_eV_per_formula_unit": {"HSE06": -1.94, "r²SCAN+rVV10": -1.62, "rev-vdW-DF2": -1.48}}, "formation_energy_when_neutral_eV": {"caution": "Some of these results are doubtful; see the notes after them.", "from non-magnetic bcc V, bcc W and solid Se (P3_121)": {"HSE06": 2.61, "r²SCAN+rVV10": 2.58, "rev-vdW-DF2": 2.48}, "on the two limits": "They are lower bounds, since a guest's own compounds with the host's elements may form first, which can raise them by several eV.", "W-rich, with V from non-magnetic bcc V": {"HSE06": 1.63, "r²SCAN+rVV10": 1.77, "rev-vdW-DF2": 1.74}, "Se-rich, with V from non-magnetic bcc V": {"HSE06": 0.66, "r²SCAN+rVV10": 0.95, "rev-vdW-DF2": 1.0}, "notes_on_the_results": {"caution": ["In rev-vdW-DF2 a carrier spreads over the cell, unlike in HSE06."]}}, "energy_to_part_it_into_its_two_neutral_defects_eV": {"HSE06": 0.1, "r²SCAN+rVV10": 0.03, "rev-vdW-DF2": -0.02}, "charge_with_the_Fermi_level_at_mid_gap": {"HSE06": "-1", "screened hybrid": "-1", "r²SCAN+rVV10": "-1", "rev-vdW-DF2": "-1"}, "charges_stable_within_the_gap": {"HSE06": [0, -1], "screened hybrid": [1, 0, -1, -2]}, "charge_transition_levels": [{"transition": "(+1/0)", "from_the_vacuum_eV": {"HSE06": -5.62, "screened hybrid": -5.63, "r²SCAN+rVV10": -5.6}, "above_the_valence_band_eV": {"HSE06": -0.14, "screened hybrid": 0.14, "r²SCAN+rVV10": -0.25}, "below_the_conduction_band_eV": {"HSE06": 2.22, "screened hybrid": 2.44, "r²SCAN+rVV10": 1.96}}, {"transition": "(0/-1)", "caution": "Some of these results are doubtful; see the notes after them.", "from_the_vacuum_eV": {"HSE06": -4.82, "screened hybrid": -4.89, "r²SCAN+rVV10": -4.86, "rev-vdW-DF2": -4.89, "r²SCAN+rVV10 with spin–orbit coupling": -4.73}, "above_the_valence_band_eV": {"HSE06": 0.66, "screened hybrid": 0.88, "r²SCAN+rVV10": 0.49, "rev-vdW-DF2": 0.43, "r²SCAN+rVV10 with spin–orbit coupling": 0.36}, "below_the_conduction_band_eV": {"HSE06": 1.42, "screened hybrid": 1.7, "r²SCAN+rVV10": 1.21, "rev-vdW-DF2": 1.17, "r²SCAN+rVV10 with spin–orbit coupling": 1.06}, "notes_on_the_results": {"caution": ["In rev-vdW-DF2 and r²SCAN+rVV10 with spin–orbit coupling a carrier spreads over the cell, unlike in HSE06."]}}, {"transition": "(-1/-2)", "from_the_vacuum_eV": {"HSE06": -3.33, "screened hybrid": -3.22, "r²SCAN+rVV10": -3.16, "rev-vdW-DF2": -3.03, "r²SCAN+rVV10 with spin–orbit coupling": -3.15}, "above_the_valence_band_eV": {"HSE06": 2.15, "screened hybrid": 2.55, "r²SCAN+rVV10": 2.19, "rev-vdW-DF2": 2.29, "r²SCAN+rVV10 with spin–orbit coupling": 1.94}, "below_the_conduction_band_eV": {"HSE06": -0.07, "screened hybrid": 0.03, "r²SCAN+rVV10": -0.48, "rev-vdW-DF2": -0.69, "r²SCAN+rVV10 with spin–orbit coupling": -0.52}}], "agreement_of_the_methods": "HSE06, r²SCAN+rVV10 and rev-vdW-DF2 agree on the sign of the formation energy from the elements, and span 0.13 eV, or 5% of the largest. HSE06, screened hybrid, r²SCAN+rVV10 and rev-vdW-DF2 agree on its charge at mid-gap. From the vacuum, the 3 functionals' (+1/0) levels span 0.03 eV, or 1% of HSE06's gap. From the vacuum, the 4 functionals' (0/-1) levels span 0.07 eV, or 3% of HSE06's gap. From the vacuum, the 4 functionals' (-1/-2) levels span 0.30 eV, or 14% of HSE06's gap.", "states": [{"charge": 1, "method": "HSE06", "net_spin_μB": 2, "structure": "One V lies 0.10 Å along the normal and 0.12 Å sideways from a site of W, with 5 Se at 2.44 (×2) and 2.46 (×3) Å and 6 W at 3.18 (×2), 3.27 (×2) and 3.43 (×2) Å. A site of Se is empty, and around it W–W is 3.24 Å, against 3.29 Å in the perfect sheet. The two sites are 2.52 Å apart.", "largest_moments_μB": ["V 1.37", "W 0.17", "W 0.17", "Se 0.08"], "Bader_charges_e": ["V +1.25"], "one_electron_levels_in_the_gap_eV": {"HSE06": ["1.23: up, empty, 51% on V, 28% on W, 21% on Se", "1.26: up, empty, 55% on W, 33% on Se, 13% on V", "1.74: up, empty, 56% on W, 23% on Se, 21% on V", "1.86: up, empty, 54% on W, 32% on Se, 14% on V", "0.31: down, empty, 62% on W, 31% on Se, 7% on V", "0.72: down, empty, 54% on W, 32% on Se, 14% on V", "1.76: down, empty, 69% on W, 26% on Se, 5% on V", "1.87: down, empty, 39% on W, 34% on V, 28% on Se"]}, "charge_correction_eV": 0.71, "nearest_atoms": ["V 0.00 -1.01 -0.16", "Se -1.59 -1.77 1.56", "Se 1.59 -1.77 1.56", "Se 1.64 -1.87 -1.75", "Se -1.64 -1.87 -1.75", "Se 0.00 0.95 -1.64", "W 1.62 2.02 -0.12", "W -1.62 2.02 -0.12", "Se 3.18 1.02 1.59", "Se -3.18 1.02 1.59", "W 1.63 -3.74 -0.04", "W -1.63 -3.74 -0.04", "Se -1.60 3.81 1.63", "Se 1.60 3.81 1.63", "W 3.27 -0.88 -0.07", "W -3.27 -0.88 -0.07"], "next_states_found": [{"higher_by_eV": {"HSE06": 0.13}, "net_spin_μB": 4, "structure": "One V lies 0.16 Å along the normal and 0.20 Å sideways from a site of W, with 5 Se at 2.44 (×2) and 2.48 (×3) Å and 6 W at 3.13 (×2), 3.33 (×2) and 3.56 (×2) Å. A site of Se is empty, and around it W–W is 3.26 Å, against 3.29 Å in the perfect sheet. The two sites are 2.52 Å apart."}, {"higher_by_eV": {"HSE06": 0.18}, "net_spin_μB": 0, "structure": "One V lies 0.12 Å along the normal and 0.24 Å sideways from a site of W, with 5 Se at 2.42, 2.44 (×2) and 2.46 (×2) Å and 6 W at 3.11 (×2), 3.27 (×2) and 3.62 (×2) Å. A site of Se is empty, and around it W–W is 3.44 Å, against 3.29 Å in the perfect sheet. The two sites are 2.52 Å apart. Its moments are opposed (a broken-symmetry state), so this isn't a true gap between multiplets."}]}, {"charge": 0, "method": "HSE06", "net_spin_μB": 1, "structure": "One V lies 0.09 Å along the normal and 0.08 Å sideways from a site of W, with 5 Se at 2.44 (×3) and 2.46 (×2) Å and 6 W at 3.22 (×2), 3.26 (×2) and 3.37 (×2) Å. A site of Se is empty, and around it W–W is 3.25 Å, against 3.29 Å in the perfect sheet. The two sites are 2.52 Å apart.", "largest_moments_μB": ["V 1.19", "W 0.12", "W 0.12", "W -0.08", "W -0.08", "Se 0.07", "W -0.06"], "Bader_charges_e": ["V +1.25"], "one_electron_levels_in_the_gap_eV": {"HSE06": ["1.41: up, empty, 59% on W, 31% on Se, 10% on V", "1.45: up, empty, 51% on V, 27% on W, 22% on Se", "1.89: up, empty, 61% on W, 21% on Se, 18% on V", "2.08: up, empty, 54% on W, 31% on Se, 15% on V", "0.78: down, empty, 55% on W, 31% on Se, 15% on V", "1.82: down, empty, 68% on W, 25% on Se, 6% on V", "2.00: down, empty, 40% on W, 30% on Se, 30% on V"], "r²SCAN+rVV10 with spin–orbit coupling": ["1.11: empty", "1.21: empty", "1.25: empty", "1.33: empty"]}, "nearest_atoms": ["V 0.00 -0.99 -0.14", "Se 1.58 -1.79 1.56", "Se -1.58 -1.78 1.56", "Se 0.00 0.93 -1.65", "Se 1.63 -1.88 -1.73", "Se -1.63 -1.88 -1.73", "W -1.63 1.96 -0.11", "W 1.63 1.96 -0.11", "Se 3.19 0.99 1.60", "Se -3.19 0.99 1.60", "Se -1.60 3.78 1.62", "Se 1.60 3.78 1.62", "W -1.65 -3.75 -0.03", "W 1.65 -3.75 -0.03", "W 3.26 -0.88 -0.07", "W -3.26 -0.88 -0.07"], "next_states_found": [{"higher_by_eV": {"HSE06": 0.18}, "net_spin_μB": 3, "structure": "One V lies 0.15 Å along the normal and 0.18 Å sideways from a site of W, with 5 Se at 2.42, 2.45, 2.48 (×2) and 2.50 Å and 6 W at 3.11, 3.18, 3.24, 3.37, 3.44 and 3.54 Å. A site of Se is empty, and around it W–W is 3.22 Å, against 3.29 Å in the perfect sheet. The two sites are 2.52 Å apart."}]}, {"charge": -1, "method": "HSE06", "net_spin_μB": 0, "structure": "One V lies 0.09 Å along the normal and 0.07 Å sideways from a site of W, with 5 Se at 2.43, 2.45 (×2) and 2.47 (×2) Å and 6 W at 3.12 (×2), 3.25 (×2) and 3.33 (×2) Å. A site of Se is empty, and around it W–W is 3.04 Å, against 3.29 Å in the perfect sheet. The two sites are 2.52 Å apart.", "Bader_charges_e": ["V +1.23"], "one_electron_levels_in_the_gap_eV": {"HSE06": ["1.98 (×2): empty, 48% on W, 29% on Se, 24% on V"], "r²SCAN+rVV10 with spin–orbit coupling": ["1.19 (×2): empty", "1.35 (×2): empty"]}, "charge_correction_eV": 0.76, "nearest_atoms": ["V 0.00 -0.91 -0.16", "Se -1.54 -1.82 1.54", "Se 1.54 -1.82 1.54", "Se 0.00 0.85 -1.83", "Se 1.59 -1.93 -1.72", "Se -1.59 -1.93 -1.72", "W 1.52 1.82 -0.13", "W -1.52 1.82 -0.13", "Se -3.15 0.92 1.58", "Se 3.15 0.92 1.58", "Se -1.58 3.67 1.59", "Se 1.58 3.67 1.59", "W 3.25 -0.96 -0.07", "W -3.25 -0.96 -0.07", "W 1.63 -3.82 -0.03", "W -1.63 -3.82 -0.03"], "next_states_found": [{"higher_by_eV": {"HSE06": 0.36}, "net_spin_μB": 2, "structure": "One V lies 0.14 Å along the normal and 0.17 Å sideways from a site of W, with 5 Se at 2.45 (×3) and 2.47 (×2) Å and 6 W at 3.16 (×2), 3.29 (×2) and 3.44 (×2) Å. A site of Se is empty, and around it W–W is 3.20 Å, against 3.29 Å in the perfect sheet. The two sites are 2.52 Å apart."}]}, {"charge": -2, "method": "HSE06", "net_spin_μB": 1, "structure": "One V lies 0.13 Å along the normal from a site of W, with 5 Se at 2.46 (×3) and 2.48 (×2) Å and 6 W at 3.25 (×4) and 3.27 (×2) Å. A site of Se is empty, and around it W–W is 3.00 Å, against 3.29 Å in the perfect sheet. The two sites are 2.52 Å apart.", "largest_moments_μB": ["V 1.34", "W -0.08", "W -0.08"], "Bader_charges_e": ["V +1.25"], "one_electron_levels_in_the_gap_eV": {"HSE06": ["0.02: up, filled, 38% on W, 31% on Se, 31% on V", "0.27: up, filled, 58% on W, 27% on Se, 15% on V", "0.60: up, filled, 52% on W, 26% on Se, 22% on V", "0.13: down, filled, 70% on W, 27% on Se", "0.23: down, filled, 61% on W, 30% on Se, 8% on V", "0.38: down, filled, 50% on W, 32% on Se, 18% on V", "0.41: down, filled, 58% on W, 31% on Se, 11% on V"], "r²SCAN+rVV10 with spin–orbit coupling": ["0.01: filled", "0.17 (×2): filled", "0.26: filled", "0.75: filled"]}, "charge_correction_eV": 3.03, "nearest_atoms": ["V 0.00 -0.96 -0.21", "Se -1.56 -1.80 1.53", "Se 1.56 -1.80 1.53", "Se 1.66 -1.91 -1.76", "Se -1.66 -1.91 -1.76", "Se 0.00 0.89 -1.83", "W 1.50 1.91 -0.13", "W -1.50 1.91 -0.13", "Se 3.13 0.98 1.57", "Se -3.13 0.98 1.57", "Se 1.56 3.74 1.60", "Se -1.56 3.74 1.60", "W 1.65 -3.78 -0.06", "W -1.65 -3.78 -0.06", "W 3.27 -0.91 -0.07", "W -3.27 -0.91 -0.07"], "next_states_found": [{"higher_by_eV": {"HSE06": 0.51}, "net_spin_μB": 3, "structure": "One V lies 0.11 Å along the normal and 0.12 Å sideways from a site of W, with 5 Se at 2.44 and 2.46 (×4) Å and 6 W at 3.19 (×2), 3.30 (×2) and 3.44 (×2) Å. A site of Se is empty, and around it W–W is 3.43 Å, against 3.29 Å in the perfect sheet. The two sites are 2.52 Å apart."}]}], "run_times": ["r²SCAN+rVV10 single point in our DFT code (48 atoms): 18 s on 4 vCPUs (AMD EPYC).", "r²SCAN+rVV10 rough relaxations of the search, up to eight in turn, in our DFT code, 19 runs (47 atoms): 69 to 2,934 s each on 4 vCPUs (AMD EPYC, Intel Xeon).", "relaxations with a learned potential, and not DFT (47 atoms): 6 s on one shared H100.", "relaxations with the learned potential PET-MAD, and not DFT (47 atoms): 80 s on 16 vCPUs (Intel Xeon).", "r²SCAN+rVV10 single point in our DFT code, 6 runs (107 to 108 atoms): 36 to 179 s each on 16 vCPUs (AMD EPYC, Intel Xeon).", "r²SCAN+rVV10 relaxation in our DFT code, 13 runs (107 atoms): 93 to 780 s each on 16 vCPUs (AMD EPYC, Intel Xeon).", "HSE06 single point in our DFT code (108 atoms): 14 s on one H200.", "HSE06 relaxation in our DFT code, 11 runs (107 atoms): 13 to 30 s each on one H200.", "HSE06 relaxation in our DFT code, 2 runs (107 atoms): 683 to 837 s each on 16 vCPUs (AMD EPYC).", "HSE06 relaxation in our DFT code (107 atoms): 20 s on one H100.", "HSE06 search for a lower electronic state in our DFT code, 3 runs (107 atoms): 54 to 147 s each on one H200.", "HSE06 search for a lower electronic state in our DFT code (107 atoms): 142 s on one H100.", "r²SCAN+rVV10 search for a lower electronic state in our DFT code, 5 runs (107 atoms): 339 to 760 s each on 16 vCPUs (AMD EPYC, Intel Xeon).", "screened hybrid single point in our DFT code (108 atoms): 24 s on one H100.", "screened hybrid single point with a search for a lower electronic state in our DFT code, 3 runs (107 atoms): 41 to 116 s each on one H200.", "rev-vdW-DF2 single point in our DFT code (108 atoms): 27 s on 16 vCPUs (AMD EPYC).", "rev-vdW-DF2 relaxation with a search for a lower electronic state in our DFT code, 4 runs (107 atoms): 89 to 400 s each on 16 vCPUs (AMD EPYC, Intel Xeon).", "r²SCAN+rVV10 spin–orbit single point in our DFT code (108 atoms): 14 s on one H100.", "r²SCAN+rVV10 spin–orbit single point with a search for a lower electronic state in our DFT code, 3 runs (107 atoms): 18 to 47 s each on one H200.", "HSE06 search for a lower electronic state in our DFT code (107 atoms): 1,030 s on 32 vCPUs (AMD EPYC).", "screened hybrid single point with a search for a lower electronic state in our DFT code (107 atoms): 112 s on one H100.", "r²SCAN+rVV10 spin–orbit single point with a search for a lower electronic state in our DFT code (107 atoms): 34 s on one H100."]}